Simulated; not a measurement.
{"formula": "MgTaCo4", "space_group": "F-43m", "property": "magnetic ordering temperature, exchange couplings and magnons", "method": {"name": "r²SCAN linear response, with a classical Monte Carlo", "program": "The DFT code and UppASD 6.0.2"}, "notes": ["The spins are turned slightly, with all the electrons free to relax, and the energy is mapped on E = −Σ J e·e over pairs of unit vectors, so a positive J favours parallel spins.", "The model leaves out anisotropy, which can hold a collinear order against a small gain.", "The Curie–Weiss temperature is much rougher than an ordering temperature, and can have the wrong sign where couplings compete.", "A coupling's neighbours are the number of such pairs that an atom of its first site has, on average.", "The values leave out spin–orbit coupling.", "The remaining notes are on the crystal's structure and ground state.", "r²SCAN puts the magnetic metals Cr, Fe and Co too low in energy beside many of their compounds, so one that has been made can seem unstable, most of all where that element is among its competing phases.", "r²SCAN can give a metal moments that are too large, or that the real one lacks, and can choose the wrong order."], "caution": "Some of these results are doubtful; see the notes after them.", "structure": {"cell": {"a": 6.735}, "sites": [["Mg", "4a", 0, 0, 0], ["Ta", "4c", 0.25, 0.25, 0.25], ["Co", "16e", 0.6244, 0.6244, 0.6244]], "relaxed_in": "r²SCAN", "starting_structure": "a calculated one from the Alexandria database"}, "values": {"curie_temperature_K": null, "mean_field_temperature_K": 1070, "curie_weiss_temperature_K": 1070, "model_keeps_the_order": false, "magnon_bandwidth_meV": null, "mean_spins_with_what_they_induce_μB": {"Co": 1.27}, "chief_couplings": [{"pair": "Co–Co", "distance_Å": 2.37, "neighbours": 3, "J_meV": 53.2}, {"pair": "Co–Co", "distance_Å": 2.39, "neighbours": 3, "J_meV": 47.1}, {"pair": "Co–Co", "distance_Å": 4.12, "neighbours": 12, "J_meV": 4.0}, {"pair": "Co–Co", "distance_Å": 4.76, "neighbours": 6, "J_meV": -3.7}, {"pair": "Co–Co", "distance_Å": 4.76, "neighbours": 6, "J_meV": 1.3}, {"pair": "Co–Co", "distance_Å": 5.32, "neighbours": 6, "J_meV": -5.1}, {"pair": "Co–Co", "distance_Å": 5.32, "neighbours": 6, "J_meV": -0.2}, {"pair": "Co–Co", "distance_Å": 7.14, "neighbours": 9, "J_meV": -1.2}, {"pair": "Co–Co", "distance_Å": 7.14, "neighbours": 6, "J_meV": -0.6}, {"pair": "Co–Co", "distance_Å": 7.14, "neighbours": 3, "J_meV": 0.2}]}, "ground_state": {"method": "r²SCAN", "program": "dft", "energy_above_hull_meV_per_atom": 46, "magnetic_order": "ferromagnetic"}, "notes_on_the_results": {"notes": ["In this calculation it is a metal. The moment on Ta (0.54 μB) counts as induced, and not as a spin. Induced moments are by Hirshfeld's partitioning.", "All of one atom's couplings add up to: Co +277 meV. The model fades them out between 12 and 24 Å, and each sum is of the faded ones, though the chief couplings are given whole.", "Cooled in UppASD, the model ends in a spiral with a period of about 39 Å, 0.17 meV per spin below this order. That gain is 0.1% of the cooled state's energy. In that state the Co–Co pairs at 2.37 Å that are parallel in this order have a mean cosine of +0.97, and the Co–Co pairs at 8.59 Å that are parallel in this order have a mean cosine of +0.71.", "In a classical Monte Carlo (UppASD) the cooled state orders at 433 K, against 1070 K in mean field. Since that state isn't the collinear order that was calculated, only the mean-field figure, which is nearly the same for both, is given as a value.", "The response is on a k-mesh of 1,331 points, with a smearing of 0.1 eV.", "A metal's distant couplings converge slowly. In our test on 142 metals of up to 16 atoms, by the force theorem, a k-mesh 1.5 times as fine, with the couplings faded out by 36 Å, changed the mean-field temperature by a median 1%. It changed those stiffnesses and magnon speeds that we would give as values by a median 3%, and one in ten by over 14%, and it reversed the order's stability against small turns in 9 of the metals."]}, "run_times": {"this_property": ["r²SCAN single point (6 atoms, 6×6×6 k-mesh, spin-polarised, light settings): 5 s on 4 vCPUs (AMD EPYC).", "r²SCAN single point with exchange couplings (6 atoms, 11×11×11 k-mesh, spin-polarised): 19 min on 8 vCPUs (Intel Xeon).", "UppASD, classical Heisenberg Monte Carlo temperature scan with the model's ground state and spin waves (4 spins and 6,080 couplings per cell, supercells of some thousands of spins): 29 min on 4 vCPUs (AMD EPYC).", "UppASD, classical Heisenberg Monte Carlo temperature scan with the model's ground state and spin waves, repeated with runs 16 times as long (4 spins and 6,080 couplings per cell, supercells of some thousands of spins): 67 min on 16 vCPUs (AMD EPYC).", "Together these used 22 vCPU-hours."]}}